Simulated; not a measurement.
{"step": "N–H + H′₂ → N–H′ + HH′", "site": "a dangling bond on N, backed by two Si", "place": "3.7 Å into the amorphous Si₄O₅N₂ from interface 2, Si(001) under Si₄O₅N₂", "stack": "Si₄O₅N₂ on Si(001)", "series": ["the step X–H + H′₂ → X–H′ + HH′ (X is the site's own atom), at the dangling bonds in a stack of Si₄O₅N₂ on Si(001)"], "model": "The clean cell has 236 atoms and is 11.5 × 11.5 Å in the plane. It repeats 18 Å of Si and 11 Å of amorphous Si₄O₅N₂, with no vacuum. In the plane the Si has r²SCAN's lattice constant (a = 5.444 Å). The film is one small, fully bonded network of about 2.4 g/cm³, which stands in for the glass. The channel's atoms with one, two and three bonds to O or N number 4, 4 and 1 at interface 1, and 4, 5 and 3 at interface 2. The cell is one of 48 networks that were annealed by switching bonds under a model of springs, with six H atoms on chosen sorts of site. The learned potential PET-MAD relaxed the lowest, and r²SCAN chose among eight for a low energy, a clean gap, a small field in the channel and a usual density. The cell was aged until 47 anneals and pushes with PET-MAD proposed nothing that r²SCAN put 0.01 eV lower. r²SCAN then relaxed its atoms and its period. A real interface has many local structures, and this is only one.", "method": "Plane-wave PAW DFT in our DFT code, with waves that fade out about a cutoff of 510 eV and end at 561, the one k-point (¼, ¼, ¼) and 0.01 eV of Gaussian smearing. A model of springs sketched routes for this step, with its possible partners and the sides from which they meet. PET-MAD and another learned potential followed those, and proposed 2 routes. The meta-GGA r²SCAN took a single point at each one's top, and relaxed the ends of each, with all atoms free in a fixed lattice. It ran a climbing-image nudged elastic band of five inner images on 2 of them, and the one with about the lowest top is given, with a preference for the named bonds and for low ends. The screened hybrid HSE06 then relaxed that route's ends and band again. The values in the double range-separated hybrid HISS are single points on HSE06's structures. The values in r²SCAN+rVV10 and the GGA RPBE are single points on r²SCAN's structures. The periodic images of each stage's fitted dipole are removed by this study's own model of layered dielectrics. Every functional's start, top and end were solved with a search for lower electronic states. This is one step at one site of one model, and another mechanism can be lower. The energies have no vibrations, tunnelling or temperature.", "known_errors": "Against 10 measured activation energies of H₂'s reaction with dangling bonds and of the H's loss, with zero-point terms, HSE06 was 0.35 eV off on average (16% of their size). That missed our marks, but beat predicting no change between like cases. The others' mean misses were: HISS 0.36 eV (17%), r²SCAN 0.39 eV (18%). At the Si and Ge of a channel, its barriers counted from H₂ in the gas were on average 0.33 eV too low (21%), and its energies to free an H atom 0.48 eV too high (18%). Some of the measured barriers count from H₂ dissolved in the oxide, which could move that first error by 0.1 eV (6%) either way. Those are all in Si, SiGe, SiC or SiO₂, and no other material's, passivant's or step's energy was checked. In 162 cases drawn at random, a wider search from another seed found a top over 0.1 eV lower in r²SCAN for 11, by up to 1.05 eV (65% of its barrier). In 124 cases, VASP's r²SCAN barrier on the same structures differed by 0.01 eV on average (0.9%).", "conventions": "The reaction energy is the end's less the start's. Each is this route's own local minimum, with the reactants or the products side by side, and their lowest form can lie well under it. Atoms keep their numbers in the clean stack, but for added ones and the site's own H, which follow those, and z runs across the layers. Each near atom is given in one periodic image, so a bond may cross the cell's edge. An IAO charge is an atom's charge in our DFT code's intrinsic atomic orbitals.", "bonds_in_HSE06": {"broken": ["N145–H237", "H238–H239"], "formed": ["N145–H238", "H237–H239"]}, "barrier_eV": {"HSE06": 3.35, "HISS": 3.58, "r²SCAN": 3.28, "r²SCAN+rVV10": 3.25, "RPBE": 3.29}, "reverse_barrier_eV": {"HSE06": 3.19, "HISS": 3.44, "r²SCAN": 3.14, "r²SCAN+rVV10": 3.12, "RPBE": 3.02}, "reaction_energy_eV": {"HSE06": 0.16, "HISS": 0.14, "r²SCAN": 0.14, "r²SCAN+rVV10": 0.13, "RPBE": 0.27}, "eV over the neutral passivated site alone and H₂ in the gas": {"start": {"HSE06": 0.01, "HISS": -0.01, "r²SCAN": -0.03, "r²SCAN+rVV10": -0.13, "RPBE": 0.12}, "top": {"HSE06": 3.36, "HISS": 3.57, "r²SCAN": 3.24, "r²SCAN+rVV10": 3.13, "RPBE": 3.4}, "end": {"HSE06": 0.17, "HISS": 0.14, "r²SCAN": 0.11, "r²SCAN+rVV10": 0.0, "RPBE": 0.38}}, "agreement_of_the_functionals": {"spread_of_the_barrier": "0.33 eV, or 10% of HSE06's barrier", "all_give_the_reaction_energy_one_sign": true}, "paths": {"HSE06": {"distance_along_it_angstrom": [0.0, 1.73, 4.3, 6.33, 8.04, 9.55, 10.87], "uncorrected_energy_eV": [0.0, 0.02, 0.25, 0.17, 3.35, 0.3, 0.16], "lengths_angstrom": {"N145–H237": [1.01, 1.01, 1.01, 1.01, 1.44, 2.59, 2.74], "N145–H238": [4.14, 3.06, 2.7, 2.64, 1.42, 1.0, 1.01], "H237–H239": [2.99, 2.4, 1.85, 2.36, 1.01, 0.74, 0.74], "H238–H239": [0.75, 0.75, 0.74, 0.74, 1.0, 1.91, 2.32]}}, "r²SCAN": {"distance_along_it_angstrom": [0.0, 1.16, 4.11, 5.9, 7.58, 8.84, 10.29], "uncorrected_energy_eV": [0.0, 0.02, 0.23, 0.15, 3.28, 0.38, 0.14], "lengths_angstrom": {"N145–H237": [1.01, 1.01, 1.01, 1.01, 1.44, 2.45, 2.76], "N145–H238": [3.49, 3.05, 2.73, 2.63, 1.43, 1.01, 1.01], "H237–H239": [2.53, 2.32, 1.96, 2.39, 1.01, 0.74, 0.74], "H238–H239": [0.74, 0.74, 0.74, 0.74, 1.01, 1.88, 2.33]}}}, "hydrogen's_vibrations_in_r²SCAN": {"moving_atoms_with_all_others_held": ["H237", "H238", "H239"], "harmonic_modes_per_cm": {"start": [97, 142, 174, 225, 252, 413, 1044, 3455, 4392], "top": ["2633i", 168, 360, 801, 824, 1307, 1438, 2154, 2516], "end": [62, 226, 354, 369, 397, 437, 1049, 3472, 4446]}, "zero_point_energy_to_add_eV": {"barrier": {"H": -0.039, "D": -0.028}, "reverse_barrier": {"H": -0.077, "D": -0.055}, "reaction_energy": {"H": 0.038, "D": 0.027}}}, "rates": {"about": "Estimates as (kT/h) exp(−barrier/kT), with any zero-point term above, and with no entropy or tunnelling. They are for atoms that already lie as at that end, so the supply of a reactant isn't in them. A barrier under 0.15 eV has none, nor has a path with no top between its ends, or an end that is held or that lies over a dip. The isotope ratio is from the harmonic partition functions of the modes above. An error of 0.1 eV is a factor of 18 at 125 °C, and of 6 at 400 °C.", "forward at 125 °C": {"log10_per_second": {"HSE06": -29.0, "HISS": -31.9, "r²SCAN": -28.1, "r²SCAN+rVV10": -27.7, "RPBE": -28.2}, "spread_in_decades": 4.2, "rate_over_that_with_D_for_every_moving_H": 3.3}, "forward at 400 °C": {"log10_per_second": {"HSE06": -11.6, "HISS": -13.4, "r²SCAN": -11.1, "r²SCAN+rVV10": -10.9, "RPBE": -11.2}, "spread_in_decades": 2.5, "rate_over_that_with_D_for_every_moving_H": 2.6}, "reverse at 125 °C": {"log10_per_second": {"HSE06": -26.5, "HISS": -29.6, "r²SCAN": -25.9, "r²SCAN+rVV10": -25.6, "RPBE": -24.3}, "spread_in_decades": 5.3, "rate_over_that_with_D_for_every_moving_H": 3.7}, "reverse at 400 °C": {"log10_per_second": {"HSE06": -10.2, "HISS": -12.0, "r²SCAN": -9.8, "r²SCAN+rVV10": -9.6, "RPBE": -8.9}, "spread_in_decades": 3.1, "rate_over_that_with_D_for_every_moving_H": 2.8}}, "electrons_in_HSE06": {"gap of Si, eV": 1.13, "start": {"iao_charges": {"H237": 0.33, "H238": 0.0, "H239": 0.0, "N145": -1.07}, "localised orbitals over the valence edge of Si": [{"eV": -2.42, "spin": "both", "filling": 1.0, "largest_shares": {"N145": 0.18, "N124": 0.09, "N123": 0.08}}]}, "top": {"iao_charges": {"H237": 0.29, "H238": 0.27, "H239": -0.09, "N145": -1.12}, "localised orbitals over the valence edge of Si": [{"eV": -2.31, "spin": "both", "filling": 1.0, "largest_shares": {"N145": 0.14, "H239": 0.08, "N124": 0.07, "H238": 0.03}}]}, "end": {"iao_charges": {"H237": -0.02, "H238": 0.33, "H239": 0.02, "N145": -1.06}, "localised orbitals over the valence edge of Si": [{"eV": -2.38, "spin": "both", "filling": 1.0, "largest_shares": {"N145": 0.24, "N123": 0.11, "N124": 0.1}}]}}, "ends_in_HSE06": {"start": [{"atom": "H237", "bonds_angstrom": {"N145": 1.009}}, {"atom": "H238", "bonds_angstrom": {"H239": 0.745}}, {"atom": "H239", "bonds_angstrom": {"H238": 0.745}}, {"atom": "N145", "bonds_angstrom": {"H237": 1.009, "Si153": 1.709, "Si151": 1.711}, "bond_angles_degrees": [118.1, 118.4, 121.1]}], "end": [{"atom": "H237", "bonds_angstrom": {"H239": 0.741}}, {"atom": "H238", "bonds_angstrom": {"N145": 1.008}}, {"atom": "H239", "bonds_angstrom": {"H237": 0.741}}, {"atom": "N145", "bonds_angstrom": {"H238": 1.008, "Si153": 1.706, "Si151": 1.707}, "bond_angles_degrees": [118.5, 118.9, 121.2]}]}, "near_atoms_in_HSE06_angstrom": {"start": {"H239": [-2.16, 2.13, -1.92], "H238": [-2.36, 1.69, -2.48], "H237": [-0.04, 1.45, 0.08], "N145": [-0.01, 2.03, 0.9], "O189": [0.86, -1.25, -1.82], "O227": [1.53, 1.24, -2.06], "Si154": [2.13, -0.25, -2.01], "O236": [2.1, -2.01, 1.35], "Si153": [-1.38, 2.23, 1.9], "N130": [-2.02, 0.76, 2.53], "O186": [-3.17, -0.89, -0.63], "O220": [-0.65, -1.62, 3.03], "Si151": [1.26, 3.17, 1.04], "O235": [2.52, 2.62, 0.18], "O198": [-2.21, -2.66, 1.15], "Si156": [-1.05, -0.17, 3.66], "Si177": [-1.2, -3.0, 2.39], "Si183": [-3.53, -1.88, 0.64], "Si147": [-3.24, -1.31, -2.2], "O217": [-2.51, 3.11, 1.11], "O196": [0.97, 3.77, -1.71], "N123": [1.76, 3.25, 2.66], "O221": [-0.81, 3.11, 3.15], "O190": [-1.49, 4.52, -0.9], "N124": [0.7, 4.83, 0.65], "Si161": [0.1, 4.89, -0.95], "N132": [-3.64, -0.4, -3.71], "Si170": [-2.41, 4.59, 0.43], "H150": [-0.97, 3.94, -3.35], "Si162": [0.52, 3.88, 3.67]}, "top, those over 0.1 Å from the start": {"H239": [0.0, 0.0, 0.0], "H238": [0.23, 0.64, 0.74], "H237": [-0.2, 0.99, -0.05]}, "end, those over 0.1 Å from the start": {"H239": [-0.14, -0.86, 0.12], "H238": [-0.03, 1.45, 0.11], "H237": [-0.71, -0.55, 0.48]}}, "other_routes_in_r²SCAN": ["Its top lies 0.00 eV over the given one's."], "run_times": ["r²SCAN relaxation in our DFT code (236 atoms): 60 s on 16 vCPUs (AMD EPYC).", "r²SCAN single point with a search for lower states in our DFT code, 4 runs (236 to 238 atoms): 93 to 184 s each on 16 vCPUs (AMD EPYC).", "sketches of the reaction's routes from a model of springs: 3 s on 2 vCPUs (Intel Xeon).", "searches for saddles and their ends with a learned potential, and not DFT (238 atoms): 32 s on one shared H100.", "r²SCAN single point in our DFT code, 2 runs (238 atoms): 30 to 39 s each on 16 vCPUs (AMD EPYC).", "r²SCAN relaxation of a reaction's end in our DFT code, 4 runs (238 atoms): 98 to 155 s each on 16 vCPUs (AMD EPYC 9755, Intel Xeon).", "search of the reaction's routes with the learned potential PET-MAD (238 atoms): 1,047 s on 16 vCPUs (Intel Xeon).", "r²SCAN elastic band in our DFT code, 2 runs (238 atoms): 1,685 to 2,694 s each on 16 vCPUs (Intel Xeon).", "HSE06 relaxation in our DFT code (236 atoms): 245 s on 16 vCPUs (AMD EPYC).", "HSE06 single point with a search for lower states in our DFT code (236 atoms): 29 s on one H200.", "HSE06 relaxation of a reaction's end in our DFT code, 2 runs (238 atoms): 14 to 27 s each on one H100.", "HSE06 elastic band in our DFT code (238 atoms): 118 s on one H100.", "HSE06 single point with a search for lower states in our DFT code, 3 runs (238 atoms): 30 to 32 s each on one H100.", "HISS single point with a search for lower states in our DFT code, 3 runs (238 atoms): 45 to 46 s each on one H100.", "HISS single point with a search for lower states in our DFT code (236 atoms): 48 s on one H200.", "RPBE single point with a search for lower states in our DFT code, 4 runs (236 to 238 atoms): 75 to 108 s each on 16 vCPUs (AMD EPYC, AMD EPYC 9755).", "r²SCAN+rVV10 single point with a search for lower states in our DFT code, 4 runs (236 to 238 atoms): 95 to 316 s each on 16 vCPUs (AMD EPYC, Intel Xeon).", "r²SCAN displacements of hydrogen in our DFT code, 3 runs (238 atoms): 377 to 575 s each on 16 vCPUs (AMD EPYC, Intel Xeon)."]}